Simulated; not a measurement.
{"formula": "Lu4Hf3O12", "space_group": "P-1", "property": "point defect", "of": {"defect": "Hf on Lu's site", "site": ["Lu", "2i", 0.3882, 0.6986, 0.8662]}, "method": {"name": "DD-RSH-CAM supercell at one k-point, with the atoms held where r²SCAN left them after a search in PBEsol, and corrected for its size", "program": "VASP 6.6.1, with our DFT code for the band gap and the permittivities, and pydefect 0.10.1 for the correction"}, "notes": ["VASP then ran DD-RSH-CAM on six of the defect's structures and on the perfect cell, with the atoms held. Those are the states that were stable in r²SCAN or might become so, with any other spin that lay lowest in PBEsol but that neither of the two could hold, and the hybrid hasn't tested any other charge. The valence-band top is the perfect cell's highest level, moved by r²SCAN's step from its k-point to the true top, and the gap of 7.4 eV is DD-RSH-CAM's by our DFT code. These values leave out spin–orbit coupling, which narrows the ground state's gap by 0.15 eV. DD-RSH-CAM's share of exact exchange falls from 100% at short range to 24% at long range, which is the inverse of the crystal's electronic permittivity, and is half way between at 0.3 Å. Where a band edge is made of d levels whose shell isn't full, DD-RSH-CAM's gap can be far too wide: by 1 to 3 eV in the monoxides from MnO to NiO (Liu et al., 2020, J. Phys.: Condens. Matter 32, 015502). In our tests it is 0.7 eV too wide in TiO₂, whose shell is empty, and in LiCoO₂, whose cobalt has no moment, it is 6.5 eV where HSE06 gives 4.2.", "Where Hf has a partly filled d or f shell, its levels are less sure, since its structures and spins come from semilocal functionals, and a hybrid too can misplace such a shell.", "Only the nearest neighbours are listed, so longer bonds may be left out.", "The remaining notes are on the crystal's structure and ground state.", "The gap in r²SCAN is typically 20 to 30% too narrow, by our tests.", "With spin–orbit coupling a gap in r²SCAN is usually too narrow, so it needn't be nearer the real one than the gap without."], "caution": "Some of these results are doubtful; see the notes after them.", "values": {"host_band_gap_eV": 7.43, "stable_charges": null, "transition_levels": [{"charges": "+1/-1", "above_valence_band_eV": 6.36, "below_conduction_band_eV": 1.08}, {"charges": "-1/-3", "above_valence_band_eV": null, "below_conduction_band_eV": null}]}, "structure": {"cell": {"a": 6.237, "b": 6.259, "c": 6.438, "alpha": 99.86, "beta": 98.75, "gamma": 99.48}, "sites": [["Lu", "2i", 0.3063, 0.1349, 0.6112], ["Lu", "2i", 0.3882, 0.6986, 0.8662], ["Hf", "1a", 0, 0, 0], ["Hf", "2i", 0.1509, 0.6039, 0.3291], ["O", "2i", 0.0284, 0.6771, 0.8864], ["O", "2i", 0.0822, 0.9185, 0.3075], ["O", "2i", 0.1721, 0.4267, 0.5736], ["O", "2i", 0.3157, 0.0699, 0.941], ["O", "2i", 0.4142, 0.5812, 0.1787], ["O", "2i", 0.4149, 0.8116, 0.5681]], "relaxed_in": "r²SCAN", "starting_structure": "a guess, made by putting other elements into another crystal's structure, and relaxing or resizing it with learned potentials"}, "ground_state": {"method": "r²SCAN", "program": "our DFT code", "energy_above_hull_meV_per_atom": 0, "magnetic_order": "none"}, "notes_on_the_results": {"notes": ["Charges from +1 to −3 were calculated, in a supercell of 76 atoms whose images lie 9.5 Å apart. There, at one mean-value k-point, away from Γ, VASP relaxed 22 defect structures with PBEsol, and then, with r²SCAN, the best at each charge that the defect held. A relaxation stops, often at its first step in the second functional, once it is predicted to gain under 4 meV more in the first or 8 meV in the second, and that gain is counted. One that runs out of steps may have up to 50 meV left. The size correction (after Kumagai and Oba) uses a static permittivity of 16.2 to 19.9 by axis. Of two sites it is on the one that is lowest at a charge of +1, by 0.05 eV in PBEsol. Its other charges were started only there, and on another site its levels may differ.", "The study in r²SCAN has these doubts. At a charge of −3, but for the move of the conduction-band bottom to HSE06's, electrons are bound hardly more deeply than in the perfect crystal, if at all, and may lie on the host. So that charge isn't counted. Whether a charge more negative than −1 is stable isn't known, since that turns on an energy that this method can't give. The hybrid ran only on its structures, so a level beside a charge of −3 isn't settled here either.", "As the Fermi level rises through the gap, the defect's charge seems to go from +1 to −1, then −3. (+1/−1) lies 6.36 eV above the valence-band top and 1.08 eV below the conduction-band bottom. It takes more than one electron at once (negative U), and there the charge 0 lies 0.38 eV higher. (−1/−3) isn't settled, and came out 6.49 eV above the valence-band top and 0.95 eV below the conduction-band bottom. It takes more than one electron at once, but there the charge −2 lies 0.09 eV higher, so near that a negative U isn't shown.", "Counting from the valence-band top, the study from r²SCAN's energies, in HSE06's gap of 6.2 eV, has (+1/−1) at 5.35 eV; (−1/−3) at 5.49 eV. That puts (+1/−1) 0.84 eV and (−1/−3) 0.71 eV below HSE06's conduction-band bottom. Not all of that study's levels are settled.", "At a charge of +1, it has 7 O at 2.08 to 2.29 Å, where Lu had 7 O at 2.18 to 2.42 Å. At a charge of −1, it has 5 O at 2.05 to 2.29 Å, where Lu had 7 O at 2.18 to 2.42 Å (of which 2 O are now 2.58 to 2.91 Å away), and lies 0.5 Å off the site. At a charge of −3, it has 7 O at 2.06 to 2.28 Å, where Lu had 7 O at 2.18 to 2.42 Å."], "on_the_method": {"known_error": "This sort of defect wasn't checked systematically, but donors' levels deeper than 0.1 eV were 0.4 eV from measured ones on average, and anion vacancies' 0.2 eV."}}, "run_times": {"this_property": ["Our DFT code, r²SCAN DFPT permittivity and Born charges with their ground state (19 atoms, 48 k-points, further k-points of its own for the field's response): 25 s on 16 vCPUs (AMD EPYC).", "Our DFT code, RPA@r²SCAN dielectric matrix at one q-point with its ground state (19 atoms, 2 k-points, 1,001 empty bands, 150 eV screening cutoff): 25 s on 16 vCPUs (AMD EPYC).", "Our DFT code, DD-RSH-CAM single point (19 atoms, 3×3×3 k-mesh): 2.4 min on 16 vCPUs (AMD EPYC).", "Our DFT code, DD-RSH-CAM's screened stand-in single point with band energies (19 atoms, 3×3×3 k-mesh, bands at 6 k-points): 4.2 min on 16 vCPUs (AMD EPYC).", "Our DFT code, r²SCAN single point (19 atoms, 48 k-points): 23 s on 4 vCPUs (AMD EPYC).", "Our DFT code, HSE06 single point with band energies (19 atoms, 3×3×3 k-mesh, bands at 6 k-points): 2.7 min on 16 vCPUs (AMD EPYC).", "Our DFT code, r²SCAN single point with band energies (19 atoms, 100 k-points, bands at 4 k-points): 15 s on 16 vCPUs (AMD EPYC).", "Our DFT code, r²SCAN DFPT Γ-point phonons, permittivity and Born charges with their ground state (19 atoms, 48 k-points, further k-points of its own for the field's response): 81 s on 16 vCPUs (AMD EPYC).", "pydefect, finite-size charge corrections, 35 runs: 2 to 5 s each on 4 vCPUs, summing to 87 s.", "Its runs, timed or not, include those on the perfect crystal, and the semilocal search for the defect's structures."]}}